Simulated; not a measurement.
{"film": "amorphous In–Zn oxide (In:Zn = 1:5)", "defect": "an oxygen vacancy", "method": "Plane-wave PAW DFT in VASP 6.6.1, with the potentials In_d, Ga_d_GW, Zn, O and H, at 450 eV, in a periodic amorphous cell of about 72 metal atoms, made self-consistent at the one k-point (¼, ¼, ¼). Each run begins with a rough one in PBEsol, which in a charged cell gives a BRMIX warning, as it starts from neutral atoms. Every run is a single point at a structure that r²SCAN relaxed in our DFT code, in a cell that a learned potential had quenched. A defect's structure is a minimum from a search about one site. It needn't be the lowest there, nor its charge the stable one. The cell has one defect for about 100 O, and a uniform background cancels any charge. Its O are matched to the perfect film's by the least movement, which also names any vacant site, and a distance from the defect is from the nearest of that site and its H. r²SCAN and LAK are meta-GGAs, and HSE06 is a screened hybrid. A quadrupole coupling, as NMR sees it, is C_Q = eQV_zz/h, where V_zz is the largest principal value in size of the electric field gradient at the nucleus, with the atoms at rest and no spin. η is that tensor's asymmetry, from 0 to 1, and near 1 the sign of C_Q means little. Q is 2.85783 for ²H, −25.58 for ¹⁷O, 772 for ¹¹⁵In, 107 for ⁷¹Ga and 122 for ⁶⁷Zn, in mb (Pyykkö, Mol. Phys. 116, 1328, 2018), the last good to 8%. The cores are frozen, so their polarisation is left out. The atoms described are any H, any hydroxyl's O, the nearest metal to any H on metal and, where electrons are trapped, the nearby metal or pair of metals whose spheres gain most s electrons in r²SCAN. Beside an H, those must also match the metals that hold the electrons in our DFT code. If that leaves no O or no metal, the most changed one is added, which is that within 4 Å whose 1s level the defect moves most, up or down. In, Ga and Zn count as bonded to O within 2.65, 2.35 and 2.5 Å, and to H within 2.45, 2.2 and 2.25, and H to O within 1.3.", "film's_making": "The film is modelled by 6 cubic, periodic and stoichiometric cells of 150 atoms, with no surface and no hydrogen of their own. A learned potential cooled each from a melt, at 30 K/ps from 1,900 to 700 K, at no pressure. Most compositions were cooled more slowly, but those like this one then tend to crystallise. 2 more of this film's cells were dropped for beginning to crystallise. r²SCAN relaxed the cells to zero pressure, though a cube keeps a shear stress of about 1 GPa, and aged them: it put a vacancy (neutral, and +2) or a proton at each O, or a hydride beside each metal atom, relaxed, undid that and relaxed again, and kept any form that was over 0.04 eV lower with no O–O or metal–metal bond. A wider search can still find lower ones. A sputtered or ALD film isn't made so, and its structure may differ.", "known_errors": "Against PySCF's r²SCAN with all electrons in 11 small molecules, the gradients at In, Ga and Zn were on average 10 to 12% too small with the usual potentials, and 2 to 4% with semicore ones, which free the next s and p shells. With either they were about 4% too small at O, and 3% too large at H. In four cells of amorphous InGaZnO₄, semicore potentials raised In's by 10%, Ga's by 9% and Zn's by 4%. No value here is corrected for that. In five defects' cells with the usual potentials, a cutoff of 600 eV or four k-points moved an element's in r²SCAN by under 1% on average. No larger cell was tried, and no second code has repeated a film.", "lab_check": "Against seven measured couplings of Zn, Ga and O in crystalline oxides and hydroxides, r²SCAN's median miss was 20%, which misses our bar of 15%, LAK's 20% and HSE06's 18%. r²SCAN's were 20 to 26% too small at three Ga, 43% at the one Zn, and up to 17% too large at three O. With semicore potentials, which we tried afterwards, its median miss was 18%. We found none at In or H, or in a film.", "series": "Quadrupole couplings: oxygen vacancies in amorphous In–Zn oxide (In:Zn = 1:5)", "cell": {"name": "cell 4, site 113", "atoms_with_no_defect": "In12 Zn60 O78", "side_Å": 12.29, "film's_density_g/cm³": 5.92}, "charge": "+2", "metals_about_the_vacant_site_in_the_perfect_film": "Zn4", "atoms_within_4_Å_of_the_defect_or_described_below,_by_their_numbers_in_this_cell,_xyz_in_Å": "the vacant site: 0.00 0.00 0.00; O 108: 1.97 -0.84 0.55; Zn 34: 1.79 1.00 0.82; Zn 46: 0.00 -0.09 -2.24; O 112: -2.17 -0.37 -0.57; Zn 70: -1.64 1.54 -0.59; Zn 39: -1.93 -1.36 1.02; O 73: -1.40 -0.12 2.50; In 2: 0.45 -1.22 2.57; O 100: -0.56 -2.73 1.03; O 124: 1.22 0.82 2.65; O 128: -0.98 1.65 -2.37; O 102: -1.29 2.66 0.96; O 137: -0.76 -1.82 -2.41; O 145: 1.71 0.60 -2.60; O 130: 1.67 2.72 0.11; Zn 40: 2.32 -2.21 -0.85; Zn 63: -0.52 -3.24 -1.05; Zn 31: 2.34 2.13 -1.62; In 10: -0.66 2.00 2.91; Zn 69: -2.72 -1.47 -2.13", "nuclei": [{"nucleus": "¹⁷O of atom 102", "is": "the most changed O within 4 Å", "neighbours_(and_how_many_O_each_metal_has)": "Zn at 1.94 Å (4 O), Zn at 1.99 Å (4 O), Zn at 2.10 Å (5 O), In at 2.15 Å (6 O)", "from_the_defect_Å": 3.1, "in_the_perfect_film": "Zn at 1.91 Å (4 O), Zn at 1.92 Å (4 O), Zn at 2.10 Å (5 O), In at 2.18 Å (6 O)", "moved_from_there_Å": 0.21, "in_the_perfect_film_in_r²SCAN": {"C_Q_MHz": 2.06, "η": 0.65}, "C_Q_MHz": {"r²SCAN": 2.26, "LAK": 2.11, "HSE06": 2.39}, "η": {"r²SCAN": 0.61, "LAK": 0.63, "HSE06": 0.57}}, {"nucleus": "⁶⁷Zn of atom 34", "is": "the most changed metal within 4 Å", "neighbours": "O at 1.86, 1.87 and 1.92 Å; nearest metal Zn at 2.75 Å", "from_the_defect_Å": 2.21, "in_the_perfect_film": "O at 1.93, 1.94, 1.97 and 2.01 Å; nearest metal Zn at 2.73 Å", "moved_from_there_Å": 0.29, "in_the_perfect_film_in_r²SCAN": {"C_Q_MHz": 5.4, "η": 0.37}, "C_Q_MHz": {"r²SCAN": 52.5, "LAK": 53.5, "HSE06": 53.7}, "η": {"r²SCAN": 0.38, "LAK": 0.36, "HSE06": 0.43}}], "other_atoms_within_4_Å": {"columns": "the atom (and its neighbours), its distance from the defect in Å, C_Q in MHz in the perfect film in r²SCAN, the same here in r²SCAN, LAK and HSE06, and η here in r²SCAN", "rows": ["O 108 (InZn3, was Zn4) 2.21 -1.79 1.82 1.72 -1.84 0.96", "Zn 46 (3 O, was 4 O) 2.24 31.7 44.9 45.8 45.8 0.56", "O 112 (Zn4) 2.27 1.19 -1.48 -1.46 -1.50 0.95", "Zn 70 (4 O) 2.33 -19.0 24.0 24.5 24.5 0.69", "Zn 39 (4 O, was 5 O) 2.57 -18.4 19.2 19.5 19.6 0.74", "O 73 (In2Zn2) 2.86 -2.67 3.92 3.72 4.11 0.64", "In 2 (6 O, was 5 O) 2.88 -276 -273 -271 -290 0.41", "O 100 (In2Zn2) 2.97 3.55 2.06 1.98 2.15 0.70", "O 124 (In2Zn2) 3.03 1.71 -1.34 -1.30 -1.28 0.82", "O 128 (Zn4) 3.05 3.76 4.31 4.10 4.49 0.21", "O 137 (Zn4) 3.12 -1.52 1.86 1.83 1.88 0.62", "O 145 (InZn3) 3.16 2.24 2.67 2.55 2.79 0.15", "O 130 (Zn4) 3.19 4.31 4.64 4.36 4.78 0.32", "Zn 40 (4 O) 3.32 -37.1 27.8 28.5 28.4 0.77", "Zn 63 (4 O) 3.45 13.9 11.8 11.9 12.1 0.74", "Zn 31 (4 O) 3.56 -16.5 -16.4 -16.7 -17.2 0.79", "In 10 (6 O) 3.59 118 -113 -111 -119 0.39", "Zn 69 (4 O) 3.75 -13.0 18.6 19.0 18.9 0.34"]}, "run_times": ["r²SCAN ground state, with core levels and field gradients, in VASP, 2 runs (149 to 150 atoms): 481 to 566 s each on 16 vCPUs (AMD EPYC).", "LAK ground state, with core levels and field gradients, in VASP (149 atoms): 727 s on 16 vCPUs (Intel Xeon).", "HSE06 ground state, with core levels and field gradients, in VASP (149 atoms): 2,802 s on 16 vCPUs (AMD EPYC)."]}